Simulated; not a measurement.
{"formula": "Ti5S8", "space_group": "C2/m", "property": "magnetic moments under pressure", "method": {"name": "r²SCAN, from cells of slightly less and more volume with the shape and atoms relaxed, at 0 K", "program": "dft", "known_error": "In our tests of r²SCAN on three strongly magnetic metals, the net moment's fall with pressure was within 12% of the measured one in two of them, but three times too small in YFe₂, and in 29 crystals whose d ln m/d ln V was 1 or more, another meta-GGA found no magnetic order in half, and typically differed by a factor of two in the rest."}, "caution": "The crystal's structure or ground state is in some doubt; see the notes after the results.", "structure": {"cell": {"a": 11.538, "b": 6.882, "c": 8.232, "beta": 133.81}, "sites": [["Ti", "2a", 0, 0, 0], ["Ti", "4h", 0, 0.2644, 0.5], ["Ti", "4i", 0.2559, 0, 0.0108], ["S", "4i", 0.0352, 0, 0.3304], ["S", "4i", 0.4587, 0, 0.6671], ["S", "8j", 0.2082, 0.2491, 0.1697]], "relaxed_in": "r²SCAN", "starting_structure": "a calculated one from the Materials Project"}, "values": {"log_moment_slope_with_log_volume": 13.8, "hydrostatic_bulk_modulus_GPa": 72.3}, "ground_state": {"method": "r²SCAN", "program": "dft", "energy_above_hull_meV_per_atom": 2, "magnetic_order": "antiferromagnetic", "kind_of_order_is_decided_in_this_method": false}, "notes_on_the_results": {"notes": ["With 2% less and more volume (steps of 0.02 in ln V), and the shape and atoms relaxed, in the same magnetic order, the pressure changes by +1.51 and −1.38 GPa, which is a bulk modulus of 72.3 GPa. Each 1% of volume changes a by 0.37%, b by 0.32% and c by 0.32%, and the angles too.", "The integral of the spin density's size, which is 0.08 μB per atom, changes by −31.09% when squeezed and by +23.94% when stretched, so d ln m/d ln V is 13.76.", "The remaining notes are on the crystal's structure and ground state.", "Learned potentials relaxed some other structures of this formula and put them higher, and DFT didn't calculate them, so one may still be lower.", "The magnetic order is undecided, since the lowest states are too close to rank with confidence. Only some starts reach its moments, and DFT often gives such a metal moments that the real one lacks, so this one's may not be real."]}, "run_times": {"this_property": ["r²SCAN relaxation in a fixed cell, 7 runs (26 atoms, 180 k-points, spin-polarised): from 89 s (3 steps) to 3.1 min (4 steps) on 16 vCPUs (AMD EPYC), summing to 15 min."]}}